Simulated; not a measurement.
{"material": "amorphous Zn₅₇Mg₂₀Ga₁₄Al₉ oxide", "nominal_atomic_percent": {"Al": 4.26, "Ga": 6.62, "Mg": 9.46, "O": 52.72, "Zn": 26.95}, "how_its_cells_were_made": "The learned potential PET-MAD-S 1.6 cooled 6 melts of about 100 atoms (starting temperature 2600 to 3000 K) at 57 to 66 K/ps, with its pressure corrected to DFT's, to 45% of their starting temperature, and then to 300 K in a few ps. VASP, in r²SCAN+rVV10 without spin, then relaxed each glass's atoms and volume at 0 K. Springs kept the hot anions from pairing. So fast a quench leaves more disorder than a real glass has, and the composition may really crystallise or unmix.", "cell": "Number 5 of 6. One cell's values scatter about the glass's.", "atoms_in_the_cell": {"Al": 4, "Ga": 6, "Mg": 10, "O": 52, "Zn": 27}, "structure": {"method": "A learned potential's quench, last relaxed in r²SCAN+rVV10 by our DFT code.", "cubic_cell_side_angstrom": 10.652, "positions_angstrom": {"Al": [[6.3, 6.34, 8.63], [2.61, 4.47, 10.05], [8.31, 2.49, 1.67], [7.44, 2.12, 5.11]], "Ga": [[8.25, 6.34, 1.64], [2.27, 0.69, 3.14], [9.82, 4.6, 10.03], [0.8, 3.68, 1.76], [6.14, 0.62, 0.73], [5.08, 0.79, 6.98]], "Mg": [[0.46, 6.16, 3.98], [9.76, 1.06, 3.58], [7.49, 2.72, 8.39], [3.2, 5.66, 3.09], [5.53, 4.87, 1.14], [5.8, 5.28, 3.8], [7.15, 9.78, 8.34], [9.21, 6.99, 8.9], [3.84, 2.56, 1.73], [4.32, 2.38, 9.57]], "O": [[6.21, 3.61, 4.92], [5.91, 6.31, 10.33], [1.49, 4.61, 3.14], [10.16, 7.71, 5.32], [10.14, 5.34, 8.32], [6.89, 2.35, 0.67], [4.68, 6.52, 2.09], [8.29, 0.7, 8.16], [2.42, 7.41, 7.0], [0.95, 1.55, 4.22], [1.89, 10.14, 1.66], [0.32, 10.12, 6.72], [2.5, 3.11, 8.93], [6.58, 10.6, 2.4], [8.24, 2.99, 6.49], [4.84, 8.86, 0.63], [2.26, 9.81, 4.31], [7.24, 10.19, 10.33], [2.93, 3.98, 5.7], [0.06, 8.16, 8.69], [4.05, 3.87, 0.21], [5.41, 9.67, 7.42], [7.17, 5.0, 2.31], [2.89, 6.17, 9.83], [8.25, 2.46, 3.49], [8.73, 0.62, 5.21], [4.2, 6.34, 4.75], [3.26, 1.0, 6.75], [9.04, 6.13, 0.01], [9.42, 6.34, 3.05], [2.67, 9.22, 9.23], [9.26, 2.93, 9.55], [4.43, 4.07, 2.86], [9.94, 9.72, 3.21], [0.27, 0.69, 9.71], [1.81, 2.14, 1.65], [7.49, 8.02, 1.71], [6.96, 6.29, 5.22], [0.45, 2.52, 7.0], [7.01, 4.8, 8.23], [9.3, 0.97, 1.42], [5.0, 6.79, 7.49], [3.95, 1.39, 3.4], [0.97, 4.4, 0.06], [9.61, 3.71, 1.65], [1.91, 7.25, 3.29], [4.37, 1.06, 0.38], [5.62, 2.0, 8.24], [5.18, 8.84, 4.26], [7.43, 7.78, 8.64], [10.21, 4.65, 5.01], [6.02, 1.08, 5.42]], "Zn": [[0.92, 9.95, 8.63], [9.63, 1.18, 6.87], [1.16, 3.45, 4.78], [3.92, 8.53, 7.88], [2.48, 2.72, 7.06], [8.62, 6.84, 4.77], [6.89, 4.61, 6.38], [0.53, 2.46, 8.97], [9.84, 4.16, 6.86], [3.41, 5.8, 6.42], [4.37, 3.02, 4.54], [4.14, 7.07, 0.29], [3.33, 10.01, 0.25], [5.38, 0.1, 3.91], [9.63, 9.57, 5.18], [6.67, 8.26, 10.56], [0.65, 8.04, 6.76], [5.56, 8.25, 2.43], [5.58, 7.59, 5.73], [3.31, 8.16, 4.33], [1.7, 7.34, 9.08], [8.9, 0.81, 9.99], [8.89, 4.38, 3.51], [0.97, 8.85, 2.92], [1.78, 0.28, 5.8], [0.6, 0.73, 0.92], [8.32, 9.76, 2.14]]}}, "density": {"method": "The volume that VASP's r²SCAN+rVV10 gave after the learned potential's quench.", "known_error": "It was 4% from the measured density (root mean square) in 45 oxide glasses and dense films.", "g_per_cm3": 4.63}, "thermal_conductivity": {"method": "Calculated by the harmonic theory of Allen and Feldman, in r²SCAN+rVV10 without spin, by our plane-wave PAW DFT code. That relaxed the cell's atoms again at its volume, to 0.003 eV/Å, and found its force constants by perturbation theory, at 500 eV and Γ. They were interpolated to 4×4×4 wavevectors, with the long-ranged forces of the Born charges. A mode's diffusivity sums its couplings to the others by the heat flux, and we gave that sum's delta function a Gaussian's standard deviation of 1.1 meV, which is four spacings of the lower half of the modes. The modes have Bose–Einstein statistics, and the structure is frozen at every temperature. Anharmonicity, the long free paths of sound waves, any electrons' heat and a film's interfaces are left out.", "known_error": "It usually reads low, and it failed its check on films. For about 55 bulk oxide glasses at room temperature, it gave a median 0.8 of the measured value, and 0.65 to 1.1 for eight in ten. About a quarter of those were measured as diffusivities, which we multiplied by our own heat capacities. For 19 oxide and nitride films the median was 0.8 too, but that range was 0.5 to 1.6, and it predicted the changes between one laboratory's films no better than assuming none. In–Zn and In–Ga–Zn oxides read 0.45 to 0.75, and no oxide of Hf or Zr could be checked. Other temperatures are nearly unchecked, and the cold values can be much lower still, as Si₃N₄'s was at 100 K.", "at_300_k_w_per_m_k": 0.83, "along_x_y_and_z_at_300_k_w_per_m_k": [0.844, 0.828, 0.816], "by_temperature_w_per_m_k": {"100 K": 0.453, "150 K": 0.604, "200 K": 0.708, "250 K": 0.78, "300 K": 0.83, "400 K": 0.89, "500 K": 0.923, "600 K": 0.943}}, "dielectric_response": {"method": "Perturbation theory in r²SCAN+rVV10 by our DFT code, on a shifted 2×2×2 mesh, with the ions' part from the harmonic modes at Γ. One soft mode can dominate that part in a cell.", "known_error": "These weren't themselves checked against measurements. In 356 oxide cells both constants were a median 2% above those of a method in VASP, whose static constant erred by about 25% against measured oxides. That one was 1.6 to 1.8 times too high for five of nine films with much La or Zr, and only 0.4 to 0.6 of the four highest measured constants, those of Nb₂O₅, SrTa₂O₆, LaLuO₃ and a bismuth borate.", "electronic_dielectric_constant": 3.55, "static_dielectric_constant": 13.8, "mean_born_charges_e": {"Al": 2.74, "Ga": 2.74, "Mg": 2.02, "O": -1.95, "Zn": 2.0}}, "run_times": ["r²SCAN+rVV10 relaxation, perturbation theory with a field and Allen–Feldman sums in our DFT code (99 atoms): 725 s on 16 vCPUs (AMD EPYC)."]}